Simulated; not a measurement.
{"series": "The resistivity of foreign atoms on the Si site of Co2Si", "what_changes": "the foreign element", "about": "These values are gathered from the members' own records, and the series may have further members that aren't given here. A pair of members is compared in the methods that have both. The methods disagree on it if two put it in opposite orders, each by more than any stated margin, and it's otherwise too close to tell if one is within that margin. Signs are counted likewise. A percentage is null where the mean size is within the margin. Agreement between methods doesn't show that they're right.", "quantities": [{"quantity": "the added resistivity in the dilute limit, in µΩ·cm per at.%, as a mean over directions", "methods_and_checks": ["The cold residual resistivity of a lone relaxed defect, by plane-wave PAW DFT, with no spin–orbit coupling. This method passed its lab check on elemental metals. The main method differed from the measured residual resistivities of 67 solutes and vacancies, in 12 elemental metals, by 30% on average, where our limit for passing is 35%. The 6 vacancies were off by a factor of 1.6 on average (5 too high), and the 12 solutes in cobalt by a factor of 1.6 on average (11 too low). The worst was a magnetic solute, too low by a factor of 4.9 in r²SCAN, but within a quarter in three other functionals. The main method differed from 6 less certain values, among them Ru's only two, by a factor of 2.3 on average. We found no measurement for Rh, Ir or a compound."], "members": [{"member": "H bound to a vacancy on the Si site"}, {"member": "B"}, {"member": "C bound to a vacancy on the Si site"}, {"member": "N bound to a vacancy on the Si site"}, {"member": "O bound to a vacancy on the Si site"}, {"member": "F"}, {"member": "Al"}, {"member": "P"}, {"member": "Cl"}, {"member": "Ti"}, {"member": "Ni"}, {"member": "Cu"}, {"member": "Ge"}, {"member": "W"}, {"member": "Pt"}]}]}